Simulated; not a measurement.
{"formula": "Sr2CoHfO6", "space_group": "Fm-3m", "property": "electric field gradients and quadrupole couplings", "method": {"name": "r²SCAN+U (U = 2.3 eV on Co)", "program": "dft", "known_error": "In our tests on 74 crystals, none a known magnet or with a U, 83 quadrupole couplings lay typically 10% from the measured ones, but small ones can be far off, and in four salts with nearly degenerate d orbitals Fe's Mössbauer splittings were mostly 1.6 to 3 times too large."}, "notes": ["The gradients are for atoms at rest. Vzz is the tensor's principal value of largest size. A coupling is the size of eQVzz/h, for the isotope's tabulated quadrupole moment Q (Stone, IAEA, INDC(NDS)-0833, 2021).", "Spin–orbit coupling is left out, which can move the gradients at and beside Hf. In our tests it moved some heavy elements' by next to nothing, and Bi's in Bi₂Se₃ by over half.", "The gradients are those of the magnetic state, whose order, uneven filling of the orbitals or slight distortion can give a site a gradient or an asymmetry that the structure's symmetry forbids. Where it makes a site's atoms differ, the largest is given. An NQR line leaves out the hyperfine field of that order, which would split it.", "The remaining notes are on the crystal's structure and ground state.", "In our tests on oxides, the gap in r²SCAN with a U missed measured ones by 0.5 eV on average, and was about as often too wide as too narrow.", "r²SCAN+U can choose the wrong magnetic order, or give one to a crystal that really has none."], "caution": "The crystal's structure or ground state is in some doubt; see the notes after the results.", "structure": {"cell": {"a": 7.839}, "sites": [["Sr", "8c", 0.25, 0.25, 0.25], ["Co", "4a", 0, 0, 0], ["Hf", "4b", 0.5, 0.5, 0.5], ["O", "24e", 0.2391, 0, 0]], "relaxed_in": "r²SCAN+U (U = 2.3 eV on Co)", "starting_structure": "a calculated one from the Alexandria database"}, "values": {"sites": {"Sr": {"Vzz_1e21_V_per_m2": 0.43, "asymmetry": 0.0, "isotope": "87Sr", "quadrupole_coupling_size_MHz": 3.15, "highest_NQR_line_MHz": 0.524}, "Co": {"Vzz_1e21_V_per_m2": 14.2, "asymmetry": 0.0, "isotope": "59Co", "quadrupole_coupling_size_MHz": 144, "highest_NQR_line_MHz": 30.8}, "Hf": {"Vzz_1e21_V_per_m2": -0.106, "asymmetry": 0.45, "isotope": "177Hf", "quadrupole_coupling_size_MHz": 8.65, "highest_NQR_line_MHz": 1.81}, "O": {"Vzz_1e21_V_per_m2": 8.85, "asymmetry": 0.16, "Vzz_axis": "along ⟨100⟩ (along its bonds to Co and Hf)", "isotope": "17O", "quadrupole_coupling_size_MHz": 5.48, "highest_NQR_line_MHz": 1.64}}}, "ground_state": {"method": "r²SCAN+U", "program": "dft", "energy_above_hull_meV_per_atom": 41, "magnetic_order": "antiferromagnetic"}, "notes_on_the_results": {"notes": ["By Löwdin's projections, O's p orbital along the axis of Vzz holds 1.51 electrons, and the two across it 1.73 each on average. These counts move charge from anions to cations, so they compare only between sites with like neighbours, and to about 0.03 electron. In our tests such counts followed large changes of a gradient, but not always those of about 10%.", "The remaining notes are on the crystal's structure and ground state.", "The electrons with a U may settle in several states, and this is the lowest that a search found in this cell."]}, "run_times": {"this_property": ["r²SCAN+U single point with electric field gradients (20 atoms, 200 k-points, spin-polarised): 68 s on 16 vCPUs (Intel Xeon).", "r²SCAN+U single point (20 atoms, 200 k-points, spin-polarised): 78 s on 16 vCPUs (Intel Xeon).", "Together these used 39 vCPU-minutes."]}}